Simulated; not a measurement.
{"formula": "HfAgAu4", "space_group": "C2/m", "property": "orbital make-up of the electronic states", "method": {"name": "r²SCAN, with Löwdin's projections of the states", "program": "our DFT code", "known_error": "In our tests on 61 crystals, our DFT code and VASP agreed within 0.05 eV on a centre and 1 point on a share nine times in ten, but another choice of orbitals often changes a share by 10 to 60% of itself, and typically moves a centre by 0.1 eV, or by 0.3 for an early metal's d and 0.7 for a metal's p."}, "notes": ["Our DFT code projects the states on free atoms' orbitals, made orthogonal by Löwdin's method, and our own script averages over energy, so counts and shares are approximate.", "A shell's centre is the mean energy of the middle 80% of its filled states, over all its element's atoms, and its marks are the means around their 10% and 90% points. Its count includes its share of the bonds, so a formally empty shell has one too.", "Energies are from the Fermi level, and states are counted down to −12 eV, or −17 for Hf 5d. A shell may have gaps between its marks, so its centre is a mean and needn't be a level. Weight in a distant band can pull a mark far out, and the centre too.", "Densities of states are of both spins, and are converged to about 5%, except beside narrow peaks and in dips. Those at the Fermi level are averaged over about 0.1 eV, so beside a steep edge they take in its tail.", "These states are calculated without spin–orbit coupling, which would split Au 5d and Hf 5d."], "caution": "Some of these results are doubtful; see the notes after them.", "values": {"filled_shells": {"Hf 5d": {"electrons_per_atom": 3.1, "centre_eV": -2.92, "lower_mark_eV": -6.5, "upper_mark_eV": -0.2}, "Ag 4d": {"electrons_per_atom": 9.8, "centre_eV": -4.48, "lower_mark_eV": -6.2, "upper_mark_eV": -2.9}, "Au 5d": {"electrons_per_atom": 9.6, "centre_eV": -4.71, "lower_mark_eV": -6.4, "upper_mark_eV": -3.0}}, "states_at_the_fermi_level_per_eV_per_atom": 0.48, "mean_states_per_eV_per_atom_in_ranges_from_the_fermi_level": {"−1.5 to 0 eV": 0.39, "−0.3 to 0 eV": 0.52, "0 to 0.3 eV": 0.42, "0 to 1.5 eV": 0.26}, "shares_at_the_fermi_level_percent": {"Hf 5d": 46, "Au 5d": 12, "Ag 4d": 3, "the rest": 40}, "states_at_the_fermi_level_per_eV_per_atom_of_its_element": {"Hf 5d": 1.3, "Ag 4d": 0.091, "Au 5d": 0.082}}, "structure": {"cell": {"a": 4.992, "b": 8.681, "c": 5.026, "beta": 97.07}, "sites": [["Hf", "2a", 0, 0, 0], ["Ag", "2d", 0, 0.5, 0.5], ["Au", "4g", 0, 0.3333, 0], ["Au", "4h", 0, 0.1636, 0.5]], "relaxed_in": "r²SCAN", "starting_structure": "a calculated one from the Alexandria database"}, "ground_state": {"method": "r²SCAN", "program": "our DFT code", "energy_above_hull_meV_per_atom": 51, "magnetic_order": "none"}, "notes_on_the_results": {"notes": ["Within 1.5 eV of the Fermi level the density of states, per eV and atom and averaged over about 0.1 eV, is highest (0.52) at −0.15 eV. Within 1.5 eV of the Fermi level it is lowest (0.15) at +0.90 eV.", "The rest of the states lies in shells that aren't named, such as most elements' outer s, or in no orbital, as between the atoms. At the Fermi level it is so large that the named shells are a poor description. Most metals' empty p shells aren't projected on, so their neighbours' counts and shares take in part of that weight."]}, "run_times": {"this_property": ["Our DFT code, r²SCAN single point with density of states (6 atoms, 448 k-points, 2,925-point k-mesh for the density of states): 23 s on 16 vCPUs (AMD EPYC)."]}}